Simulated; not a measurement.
{"film": "amorphous InGaZnO₄ (cooled at 3 K/ps)", "defect": "one added H", "method": "Plane-wave PAW DFT in VASP 6.6.1, with the potentials In_d, Ga_d_GW, Zn, O and H, at 450 eV, in a periodic amorphous cell of about 72 metal atoms, made self-consistent at the one k-point (¼, ¼, ¼). Each run begins with a rough one in PBEsol, which in a charged cell gives a BRMIX warning, as it starts from neutral atoms. Every run is a single point at a structure that r²SCAN relaxed in our DFT code, in a cell that a learned potential had quenched. A defect's structure is a minimum from a search about one site. It needn't be the lowest there, nor its charge the stable one. The cell has one defect for about 100 O, and a uniform background cancels any charge. Its O are matched to the perfect film's by the least movement, which also names any vacant site, and a distance from the defect is from the nearest of that site and its H. r²SCAN and LAK are meta-GGAs, and HSE06 is a screened hybrid. A shift is a core electron's binding energy, as XPS sees it, less its element's mean in the perfect cell. An initial-state shift has no hole, and is that of the depth of r²SCAN's 1s level, for the metals too. A shift with the hole comes from the cost in total energy of taking an electron from one atom's O 1s, In 3d, Ga 2p or Zn 2p shell and out of the cell, while the valence electrons relax, without spin, and the atoms and the other core electrons are held. That cost less the 1s level's depth is set against its mean over eight O, or two atoms of that metal, drawn at random from the perfect cell, and the difference is added to the initial-state shift. A defect's cell is aligned with the perfect one on the levels of the half of the atoms that lie furthest from the defect. The atoms described are any hydroxyl's O, the nearest metal to any H on metal and, where electrons are trapped, the nearby metal or pair of metals whose spheres gain most s electrons in r²SCAN. Beside an H, those must also match the metals that hold the electrons in our DFT code. If that leaves no O or no metal, the most changed one is added, which is that within 4 Å whose 1s level the defect moves most, up or down. In, Ga and Zn count as bonded to O within 2.65, 2.35 and 2.5 Å, and to H within 2.45, 2.2 and 2.25, and H to O within 1.3.", "film's_making": "The film is modelled by 8 cubic, periodic and stoichiometric cells of 168 atoms, with no surface and no hydrogen of their own. A learned potential cooled each from a melt, at 3 K/ps from 1,900 to 700 K, at no pressure. r²SCAN relaxed the cells to zero pressure, though a cube keeps a shear stress of about 1 GPa, and aged them: it put a vacancy (neutral, and +2) or a proton at each O, or a hydride beside each metal atom, relaxed, undid that and relaxed again, and kept any form that was over 0.04 eV lower with no O–O or metal–metal bond. A wider search can still find lower ones. A sputtered or ALD film isn't made so, and its structure may differ.", "known_errors": "An initial-state shift can have the wrong sign beside a defect: in our first 450 or so defects, r²SCAN's hole added 0.4 to 1.0 eV at a hydroxyl, and took 0.3 to 1.0 eV from a metal with trapped electrons, 0.2 ± 0.1 from a hydride's metal and 0.1 ± 0.2 from an O beside a vacancy. Beside a charged defect that was alone, with no free carriers, the shifts would be roughly 0.2 eV higher for each positive charge and lower for each negative one, which can be 100% of them, and that isn't added. The few drawn atoms leave the zero of the shifts with a hole unsure by about 0.04 eV, or 8% of a shift of 0.5 eV. In five defects' cells, a cutoff of 600 eV or four k-points moved r²SCAN's shifts by at most 0.01 eV, or 2% of their mean size. Between gases, such shifts were within about 5% of those of PySCF with all electrons, though each metal had only two or three gases. No larger cell was tried, and no second code has repeated a film.", "lab_check": "Against hydroxyls' measured O 1s shifts in eight crystalline hydroxides and oxyhydroxides, r²SCAN's were 14% (0.16 eV) off on average, mostly too small, which passes our bar of 25%. LAK's and HSE06's were 12% off. In amorphous InGaZnO₄, ZnGa₂O₄ and ZnAl₂O₄, seven separations of O 1s from a metal's line, less the same in that metal's own oxide, were 92% (0.23 eV) off in r²SCAN, which misses that bar, though the sources themselves scatter by 0.1 to 0.3 eV. The shifts of metal–metal bonds in GaSe and InSe had the right sign and were 33% too small, but are too few for a test. No shift at a vacancy or a hydride was checked.", "series": "XPS shifts: added H atoms in amorphous InGaZnO₄ (cooled at 3 K/ps)", "cell": {"name": "cell 8, site 120", "atoms_with_no_defect": "In24 Ga24 Zn24 O96", "side_Å": 12.8, "film's_density_g/cm³": 5.88}, "charge": "−1", "hydrogen_is": "H on metal", "atoms_within_4_Å_of_the_defect_or_described_below,_by_their_numbers_in_this_cell,_xyz_in_Å": "H 168: 0.00 0.00 0.00; In 3: 1.16 0.08 -1.49; In 22: -0.52 -1.96 0.23; O 126: -1.63 1.78 -0.21; O 111: 1.70 -1.76 -0.43; O 114: -2.41 -1.07 -0.22; Ga 35: -2.55 0.50 0.77; O 120: 1.82 0.45 1.98; Ga 31: 2.17 -1.20 1.29; O 92: 0.58 -1.75 2.12; O 134: -0.46 -0.81 -2.71; O 75: 2.27 1.86 -0.69; Zn 57: 1.77 2.21 1.10; Zn 59: -0.02 -0.09 3.11; O 128: -1.93 0.04 2.48; Ga 47: -1.00 3.29 0.60; O 100: 0.82 1.50 -3.08; O 76: 0.23 3.04 1.93; O 121: -0.44 -3.35 -1.35; In 18: -2.70 -0.98 -2.35; O 167: 3.12 -0.05 -2.47", "about_this_form": ["This form came from a search for H on metal, which usually isn't the lowest at this charge: in r²SCAN a hydroxyl beside a metal–metal bond is often lower."], "atoms": [{"line": "O 1s of atom 111", "is": "the most changed O within 4 Å", "neighbours_(and_how_many_O_each_metal_has)": "Ga at 1.87 Å (4 O), Zn at 2.12 Å (5 O), In at 2.19 Å (5 O), In at 2.33 Å (5 O)", "from_the_defect_Å": 2.49, "in_the_perfect_film": "Ga at 1.85 Å (4 O), In at 2.02 Å (5 O), In at 2.13 Å (5 O)", "moved_from_there_Å": 0.58, "initial-state_shift_in_r²SCAN_eV": -0.05, "of_which_the_change_from_the_perfect_film_eV": -0.35, "shift_with_the_hole_eV": {"r²SCAN": -0.17, "LAK": -0.17, "HSE06": -0.19}}, {"line": "In 3d of atom 3", "is": "the nearest metal to an H on metal", "neighbours": "O at 2.16, 2.19, 2.20, 2.21 and 2.24 Å; H at 1.89 Å; nearest metal Ga at 3.09 Å", "from_the_defect_Å": 1.89, "in_the_perfect_film": "O at 2.02, 2.10, 2.15, 2.16 and 2.18 Å; nearest metal Ga at 3.01 Å", "moved_from_there_Å": 0.19, "initial-state_shift_in_r²SCAN_eV": -0.05, "of_which_the_change_from_the_perfect_film_eV": -0.08, "shift_with_the_hole_eV": {"r²SCAN": -0.22, "LAK": -0.22, "HSE06": -0.25}}], "other_atoms_within_4_Å": {"columns": "the atom (and its neighbours), its distance from the defect in Å, its initial-state shift in r²SCAN, and the change in that from the perfect film, in eV", "rows": ["In 22 (5 O and 1 H, was 5 O) 2.04 0.17 0.04", "O 126 (Ga2Zn) 2.43 -0.21 -0.24", "O 114 (In2Ga) 2.64 -0.01 -0.20", "Ga 35 (4 O) 2.71 -0.05 -0.05", "O 120 (InGaZn2) 2.72 -0.21 -0.09", "Ga 31 (4 O) 2.80 0.01 0.04", "O 92 (In2GaZn) 2.81 0.03 -0.02", "O 134 (In2GaZn) 2.86 -0.16 -0.22", "O 75 (In3Zn) 3.02 0.05 -0.23", "Zn 57 (4 O) 3.04 -0.12 -0.08", "Zn 59 (5 O) 3.11 0.16 0.11", "O 128 (Ga2Zn) 3.14 0.27 0.00", "Ga 47 (4 O) 3.49 -0.34 -0.05", "O 100 (In2GaZn) 3.52 -0.27 -0.19", "O 76 (InGaZn) 3.60 -0.15 0.06", "O 121 (In2Zn2) 3.64 -0.24 -0.18", "In 18 (6 O) 3.71 -0.02 -0.06", "O 167 (In3Zn) 3.98 -0.03 -0.09"]}, "initial-state_shifts_in_r²SCAN_of_the_cell's_96_O": {"mean_change_from_the_perfect_film_of_the_12_within_4_Å_eV": -0.15, "greatest_eV": {"here": 0.77, "at_the_same_sites_in_the_perfect_film": 0.76}, "number_over_+0.8_eV": {"here": 0, "at_the_same_sites_in_the_perfect_film": 0}}, "rough_addition_to_the_shifts_beside_the_defect_if_it_were_alone,_with_no_background_or_free_carriers,_as_a_point_charge_in_the_film's_calculated_static_permittivity_eV": -0.2, "mean_seconds_for_one_hole_on_16_vCPUs,_with_the_last_two_starting_from_r²SCAN's_orbitals": {"the start in PBEsol": 242, "r²SCAN": 420, "LAK": 482, "HSE06": 2308}, "run_times": ["r²SCAN ground state, with core levels and field gradients, in VASP, 2 runs (168 to 169 atoms): 799 to 1,055 s each on 16 vCPUs (AMD EPYC, Intel Xeon).", "single points with a core hole in r²SCAN, then LAK, then HSE06, in VASP, 2 runs (169 atoms): 2,913 to 3,993 s each on 16 vCPUs (Intel Xeon).", "LAK ground state, with core levels and field gradients, in VASP (169 atoms): 1,024 s on 16 vCPUs (AMD EPYC).", "HSE06 ground state, with core levels and field gradients, in VASP (169 atoms): 2,996 s on 16 vCPUs (Intel Xeon)."]}